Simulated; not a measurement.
{"formula": "K2AgAuH6", "space_group": "I4/mmm", "property": "orbital make-up of the electronic states", "method": {"name": "r²SCAN, with Löwdin's projections of the states", "program": "our DFT code", "known_error": "In our tests on 61 crystals, our DFT code and VASP agreed within 0.05 eV on a centre and 1 point on a share nine times in ten, but another choice of orbitals often changes a share by 10 to 60% of itself, and typically moves a centre by 0.1 eV, or by 0.3 for an early metal's d and 0.7 for a metal's p."}, "notes": ["Our DFT code projects the states on free atoms' orbitals, made orthogonal by Löwdin's method, and our own script averages over energy, so counts and shares are approximate.", "A shell's centre is the mean energy of the middle 80% of its filled states, over all its element's atoms, and its marks are the means around their 10% and 90% points. Its count includes its share of the bonds, so a formally empty shell has one too.", "Energies are from the valence-band top, and states are counted down to −12 eV, or −17 for K 3p. A shell may have gaps between its marks, so its centre is a mean and needn't be a level. Weight in a distant band can pull a mark far out, and the centre too.", "The shares of the highest filled and the lowest empty state are means over any states that are degenerate with them. Those within 0.3 eV can differ, since a flatter band nearby can outweigh that state.", "The rest of the states lies in shells that aren't named, such as most elements' outer s, or in no orbital, as between the atoms. Most metals' empty p shells aren't projected on, so their neighbours' counts and shares take in part of that weight.", "These states are calculated without spin–orbit coupling, which would split Au 5d.", "The remaining notes are on the crystal's structure and ground state.", "The gap in r²SCAN is typically 20 to 30% too narrow, by our tests."], "structure": {"cell": {"a": 5.699, "c": 8.814}, "sites": [["K", "4d", 0, 0.5, 0.25], ["Ag", "2a", 0, 0, 0], ["Au", "2b", 0, 0, 0.5], ["H", "4e", 0, 0, 0.1944], ["H", "8h", 0.2945, 0.2945, 0]], "relaxed_in": "r²SCAN", "starting_structure": "a calculated one, made by putting other elements into a structure from the Materials Project or the Crystallography Open Database and relaxing it with the learned potential PET-OMat"}, "values": {"filled_shells": {"K 3p": {"electrons_per_atom": 6.0, "centre_eV": -14.06, "lower_mark_eV": -14.1, "upper_mark_eV": -14.0}, "Ag 4d": {"electrons_per_atom": 9.8, "centre_eV": -3.96, "lower_mark_eV": -5.4, "upper_mark_eV": -2.9}, "Au 5d": {"electrons_per_atom": 9.5, "centre_eV": -5.02, "lower_mark_eV": -7.7, "upper_mark_eV": -4.0}, "H 1s": {"electrons_per_atom": 1.3, "centre_eV": -3.92, "lower_mark_eV": -7.7, "upper_mark_eV": -1.3}}, "shares_within_0.3_eV_of_the_valence_band_top_percent": {"H 1s": 52, "Ag 4d": 20, "Au 5d": 4, "the rest": 25}, "shares_within_0.3_eV_of_the_conduction_band_bottom_percent": {"H 1s": 47, "Au 5d": 13, "Ag 4d": 2, "the rest": 37}, "shares_of_the_highest_filled_state_percent": {"H 1s": 53, "Ag 4d": 21, "Au 5d": 3, "the rest": 24}, "shares_of_the_lowest_empty_state_percent": {"H 1s": 57, "Au 5d": 18, "the rest": 25}}, "ground_state": {"method": "r²SCAN", "program": "our DFT code", "energy_above_hull_meV_per_atom": 17, "magnetic_order": "none"}, "notes_on_the_results": {"notes": ["The highest energy at which K 3p holds most of the states is −13.93 eV, and the next band begins 5.80 eV above that."]}, "run_times": {"this_property": ["Our DFT code, r²SCAN single point with density of states (10 atoms, 6×6×6 k-mesh, 13×13×13 k-mesh for the density of states): 7 s on 16 vCPUs (AMD EPYC)."]}}